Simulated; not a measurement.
{"formula": "NaPF6", "space_group": "Fm-3m", "property": "relaxed structure and formation energy", "method": {"name": "r²SCAN", "program": "dft", "known_error": "On oxides and halides in our tests, it missed measured formation enthalpies by 0.07 eV per atom and volumes by 1% on average. Its competing phases and elements may have used any of our builds. Put on one zero, their energies agreed within 0.13 meV per atom in nine of ten, but about one magnetic run in fifty ended in another state."}, "notes": ["The hull is built from a list of measured and predicted phases of these elements, in the same method. Most of those were relaxed by a learned potential and then loosely by DFT, which in a few left the potential's cell as it was.", "The formation energy is relative to bcc Na, black P (measured enthalpies usually start from red P or else from white P, which lies higher) and F₂ molecules.", "A real form can lie above another if it is made at high pressure or temperature. DFT can also misrank two forms, as r²SCAN puts rutile above anatase, and hcp Co above bcc.", "The gap of a halide in r²SCAN is typically 25 to 35% too narrow, by our tests."], "caution": "Some of these results are doubtful; see the notes after them.", "values": {"formation_energy_eV_per_atom": -2.951, "energy_above_hull_meV_per_atom": 8, "cohesive_energy_eV_per_atom": 4.17, "band_gap_eV": 8.4, "gap_is_direct": true, "least_direct_gap_eV": 8.4, "density_g_per_cm3": 2.39, "volume_Å3_per_atom": 14.6, "magnetic_order": "none", "dimensions_of_bonding": 3, "is_polar": false, "nearest_neighbours_Å": {"P–F": 1.61, "Na–F": 2.27}, "neighbours": {"Na": "6 F at 2.27 Å [NaF₆ octahedron]", "P": "6 F at 1.61 Å", "F": "1 P at 1.61 Å and 1 Na at 2.27 Å"}, "lowest_mixture_of_other_formulas": [{"formula": "PF5", "space_group": "P6_3/mmc", "share_of_atoms": 0.75, "formation_energy_eV_per_atom": -2.794, "structure_is_from": "the Materials Project"}, {"formula": "NaF", "space_group": "Fm-3m", "share_of_atoms": 0.25, "formation_energy_eV_per_atom": -2.951, "structure_is_from": "the Materials Project"}], "energy_above_that_mixture_meV_per_atom": -118}, "measured": ["Measured at an unlisted temperature: a = 7.614 Å (Kitashita et al., Journal of Fluorine Chemistry 101, 173, 2000; COD 1521416). The relaxed volume is 5.8% larger. In the measured cell, the relaxed fractional coordinates put every atom within 0.04 Å of its measured place.", "Measured: density 2.505 g/cm³ (cubic).", "Measured: density 2.369 g/cm³ (298 K).", "Measured: volume 13.79 Å³/atom (diffraction)."], "structure": {"cell": {"a": 7.759}, "sites": [["Na", "4a", 0, 0, 0], ["P", "4b", 0.5, 0.5, 0.5], ["F", "24e", 0.292, 0, 0]], "relaxed_in": "r²SCAN", "before_relaxation": {"source": "a measured one from the Crystallography Open Database", "space_group": "Fm-3m", "cell": {"a": 7.614}, "sites": [["Na", "4a", 0, 0, 0], ["P", "4b", 0.5, 0.5, 0.5], ["F", "24e", 0.2971, 0, 0]]}}, "notes_on_the_results": {"notes": ["A learned potential took the relaxation's first steps, and DFT finished it. Its relaxation looked for no distortion of lower symmetry, except any that an order of spins or orbitals brings. A separate calculation of its harmonic phonons, in the same method, gave an imaginary mode. That may mean that the crystal would distort at 0 K. These values are for the structure as given.", "Its volume ends 6% larger than in the measured structure from which it began, which is beyond the usual error.", "Through its 6 F, Na shares corners with 6 P. Through its 6 F, P shares corners with 6 Na.", "The crystal lies 8 meV per atom above another structure of this formula, one built by analogy with a form of NaAsF₆, in space group R-3. That structure has a formation energy of −2.960 eV per atom and 12.7 Å³ per atom, and is listed with 8 atoms in its primitive cell. On its own mesh of k-points, that structure's gap is 8.7 eV in r²SCAN.", "The relaxed crystal is itself among the listed phases, one from the Materials Project, and the Materials Project or the COD lists a sample in its space group.", "No moments survive from a start with parallel spins.", "The band gap is direct, at Γ."]}, "run_times": {"relaxation_and_ground_state": ["r²SCAN single point, 2 runs (8 atoms): 5 s (7×7×7 k-mesh) and 6 s (5×5×5 k-mesh, spin-polarised) on 4 vCPUs (AMD EPYC).", "r²SCAN relaxation (8 atoms, 5×5×5 k-mesh, 6 steps): 7 s on 4 vCPUs (AMD EPYC).", "r²SCAN single point with band energies, 2 runs (8 atoms, 5×5×5 k-mesh): 6 s (bands at 32 k-points) and 6 s (bands at 2 k-points) on 4 vCPUs (AMD EPYC).", "Together these used 2.0 vCPU-minutes."]}}